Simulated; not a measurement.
{"material": "amorphous Ti₀.₆Ga₀.₄O₁.₃₁N₀.₃₃ on 4H-SiC", "family": "amorphous insulators on GaN and silicon carbide", "design": {"channel": "4H-SiC", "host": "Ti", "guest": "Ga", "share": 0.4, "nitrogen": 0.2}, "what": "one periodic stack of amorphous Ti₀.₆Ga₀.₄O₁.₃₁N₀.₃₃ and 4H-SiC(0001), with two interfaces", "formula": "Ga16Ti24C120H24N16O60Si120", "method": "Quenched from the melt with the learned potential PET-MAD, and partly relaxed in r²SCAN with the channel's inner planes held. The barriers use this stack's line-up, HSE06 edges for the channel, and dielectric-dependent PBE0 edges for the vibrating glass. The channel is two mirrored halves, whose backs are capped with hydrogen and face each other across a gap.", "check_against_measurements": {"summary": "Barriers for holes were compared with 18 photoemission values from three groups, mostly of simple oxides on GaN. A change of insulator within one group's values was 0.63 eV off, against 1.03 eV for predicting no change, but among the metal oxides alone it was hardly better than predicting no change. Barriers for electrons failed the same check (1.6 eV off, no better than no change), and oxynitrides, the interface's own dipole and the other properties are unchecked.", "properties": {"barrier for holes": {"bar": "missed, with an error in a change of 0.63 eV, where 0.5 was allowed and predicting no change gives 1.03", "least_change_taken_as_resolved": "0.65 eV"}}, "failed": {"barrier for electrons": "an error in a change of 1.63 eV, against a bar of 0.50 and 1.60 for predicting no change"}}, "known_limit": "Against 12 measured cases on GaN and SiC, ten of this method's conduction edges were within about 0.8 eV, as often high as low. MgO's was about 3 eV too low, and that of an oxide of Al and Ti 1.5 eV too high. So a change in the barrier for electrons between insulators was no better than predicting none.", "caveats": ["By our own rule, a cell is partly crystallised if its cations' strongest Bragg peak is over half a perfect crystal's. Glassy ones have 0.15 to 0.4 of it, and some lie between.", "The hybrid's gaps of these glasses can miss those of real films by about 2 eV either way. Silica's is 9.9 eV against a measured 8.9 (Afanas'ev and Stesmans, 2000), and MgO's barriers on GaN are 2.3 eV for holes and 0.1 for electrons, against a measured 1.2 and 2.8 (Supardan and colleagues, 2019)."], "quench_ps": 13.8, "partly_crystallised": false, "strongest_bragg_peak_of_the_cations": 0.252, "barriers_ev": {"electrons": -0.147, "holes": 1.054}, "r2scan_gap_at_one_k_point_ev": 2.099, "largest_force_left_ev_angstrom": 0.124, "structure_from_learned_potential": {"lattice_angstrom": [[9.228, 5.328, 0.0], [-9.228, 5.328, 0.0], [0.0, 0.0, 45.132]], "sites_fractional": [["Si", 0.9974, 0.5019, 0.6065], ["Si", 0.1671, 0.8408, 0.6073], ["Si", 0.9971, 0.002, 0.6081], ["Si", 0.1652, 0.3393, 0.6077], ["Si", 0.3369, 0.6728, 0.6073], ["Si", 0.3383, 0.175, 0.6093], ["Si", 0.5004, 0.5023, 0.6074], ["Si", 0.6685, 0.8386, 0.6057], ["Si", 0.4984, 0.0023, 0.607], ["Si", 0.6689, 0.3402, 0.6069], ["Si", 0.835, 0.6711, 0.6053], ["Si", 0.8358, 0.1713, 0.607], ["C", 0.1672, 0.6713, 0.5945], ["C", 0.334, 0.0063, 0.5937], ["C", 0.1675, 0.1703, 0.5955], ["C", 0.334, 0.5035, 0.5939], ["C", 0.5019, 0.8383, 0.5926], ["C", 0.5006, 0.3369, 0.5933], ["C", 0.6665, 0.6696, 0.5931], ["C", 0.8345, 0.0041, 0.5926], ["C", 0.6666, 0.1701, 0.5942], ["C", 0.8342, 0.5046, 0.5921], ["C", 0.0008, 0.8383, 0.5929], ["C", 0.0003, 0.3376, 0.5924], ["Si", 0.1667, 0.6675, 0.5519], ["Si", 0.3334, 0.0015, 0.5517], ["Si", 0.1668, 0.1671, 0.5524], ["Si", 0.3333, 0.5005, 0.5518], ["Si", 0.5003, 0.8343, 0.5511], ["Si", 0.4996, 0.3335, 0.5516], ["Si", 0.6663, 0.6668, 0.5512], ["Si", 0.8338, 0.0007, 0.5512], ["Si", 0.6665, 0.1671, 0.5518], ["Si", 0.8334, 0.5005, 0.5509], ["Si", 0.0003, 0.8344, 0.5512], ["Si", 0.0001, 0.334, 0.5512], ["C", 0.1667, 0.5, 0.5376], ["C", 0.3333, 0.8333, 0.5376], ["C", 0.1667, 1.0, 0.5376], ["C", 0.3333, 0.3333, 0.5376], ["C", 0.5, 0.6667, 0.5376], ["C", 0.5, 0.1667, 0.5376], ["C", 0.6667, 0.5, 0.5376], ["C", 0.8333, 0.8333, 0.5376], ["C", 0.6667, 1.0, 0.5376], ["C", 0.8333, 0.3333, 0.5376], ["C", 0.0, 0.6667, 0.5376], ["C", 0.0, 0.1667, 0.5376], ["Si", 0.1667, 0.5, 0.4956], ["Si", 0.3333, 0.8333, 0.4956], ["Si", 0.1667, 1.0, 0.4956], ["Si", 0.3333, 0.3333, 0.4956], ["Si", 0.5, 0.6667, 0.4956], ["Si", 0.5, 0.1667, 0.4956], ["Si", 0.6667, 0.5, 0.4956], ["Si", 0.8333, 0.8333, 0.4956], ["Si", 0.6667, 1.0, 0.4956], ["Si", 0.8333, 0.3333, 0.4956], ["Si", 0.0, 0.6667, 0.4956], ["Si", 0.0, 0.1667, 0.4956], ["C", 0.1667, 0.6667, 0.4816], ["C", 0.3333, 0.0, 0.4816], ["C", 0.1667, 0.1667, 0.4816], ["C", 0.3333, 0.5, 0.4816], ["C", 0.5, 0.8333, 0.4816], ["C", 0.5, 0.3333, 0.4816], ["C", 0.6667, 0.6667, 0.4816], ["C", 0.8333, 0.0, 0.4816], ["C", 0.6667, 0.1667, 0.4816], ["C", 0.8333, 0.5, 0.4816], ["C", 0.0, 0.8333, 0.4816], ["C", 0.0, 0.3333, 0.4816], ["Si", 0.1667, 0.6667, 0.4398], ["Si", 0.3333, 0.0, 0.4398], ["Si", 0.1667, 0.1667, 0.4398], ["Si", 0.3333, 0.5, 0.4398], ["Si", 0.5, 0.8333, 0.4398], ["Si", 0.5, 0.3333, 0.4398], ["Si", 0.6667, 0.6667, 0.4398], ["Si", 0.8333, 0.0, 0.4398], ["Si", 0.6667, 0.1667, 0.4398], ["Si", 0.8333, 0.5, 0.4398], ["Si", 0.0, 0.8333, 0.4398], ["Si", 0.0, 0.3333, 0.4398], ["C", 1.0, 0.5, 0.426], ["C", 0.1667, 0.8333, 0.426], ["C", 0.0, 0.0, 0.426], ["C", 0.1667, 0.3333, 0.426], ["C", 0.3333, 0.6667, 0.426], ["C", 0.3333, 0.1667, 0.426], ["C", 0.5, 0.5, 0.426], ["C", 0.6667, 0.8333, 0.426], ["C", 0.5, 1.0, 0.426], ["C", 0.6667, 0.3333, 0.426], ["C", 0.8333, 0.6667, 0.426], ["C", 0.8333, 0.1667, 0.426], ["Si", 1.0, 0.5, 0.384], ["Si", 0.1667, 0.8333, 0.384], ["Si", 0.0, 0.0, 0.384], ["Si", 0.1667, 0.3333, 0.384], ["Si", 0.3333, 0.6667, 0.384], ["Si", 0.3333, 0.1667, 0.384], ["Si", 0.5, 0.5, 0.384], ["Si", 0.6667, 0.8333, 0.384], ["Si", 0.5, 1.0, 0.384], ["Si", 0.6667, 0.3333, 0.384], ["Si", 0.8333, 0.6667, 0.384], ["Si", 0.8333, 0.1667, 0.384], ["C", 0.1667, 0.6667, 0.3701], ["C", 0.3333, 0.0, 0.3701], ["C", 0.1667, 0.1667, 0.3701], ["C", 0.3333, 0.5, 0.3701], ["C", 0.5, 0.8333, 0.3701], ["C", 0.5, 0.3333, 0.3701], ["C", 0.6667, 0.6667, 0.3701], ["C", 0.8333, 0.0, 0.3701], ["C", 0.6667, 0.1667, 0.3701], ["C", 0.8333, 0.5, 0.3701], ["C", 0.0, 0.8333, 0.3701], ["C", 0.0, 0.3333, 0.3701], ["H", 0.1667, 0.6667, 0.3464], ["H", 0.3333, 0.0, 0.3464], ["H", 0.1667, 0.1667, 0.3464], ["H", 0.3333, 0.5, 0.3464], ["H", 0.5, 0.8333, 0.3464], ["H", 0.5, 0.3333, 0.3464], ["H", 0.6667, 0.6667, 0.3464], ["H", 0.8333, 0.0, 0.3464], ["H", 0.6667, 0.1667, 0.3464], ["H", 0.8333, 0.5, 0.3464], ["H", 0.0, 0.8333, 0.3464], ["H", 0.0, 0.3333, 0.3464], ["Si", 0.9948, 0.5002, 0.9987], ["Si", 0.1648, 0.8354, 0.001], ["Si", 0.9999, 0.0027, 0.0014], ["Si", 0.1675, 0.3365, 0.0004], ["Si", 0.3309, 0.6711, 0.9992], ["Si", 0.335, 0.1683, 0.0004], ["Si", 0.499, 0.5027, 0.9998], ["Si", 0.6662, 0.8337, 0.999], ["Si", 0.4964, 0.9996, 0.9998], ["Si", 0.6632, 0.3306, 0.9987], ["Si", 0.8345, 0.6704, 0.0005], ["Si", 0.8288, 0.1662, 0.9998], ["C", 0.1622, 0.666, 0.0136], ["C", 0.3319, 0.0007, 0.0145], ["C", 0.167, 0.1694, 0.0139], ["C", 0.332, 0.5032, 0.0139], ["C", 0.4998, 0.8342, 0.0135], ["C", 0.5007, 0.336, 0.0135], ["C", 0.6666, 0.6683, 0.0135], ["C", 0.8324, 0.0015, 0.0138], ["C", 0.664, 0.1665, 0.0142], ["C", 0.8298, 0.4999, 0.0131], ["C", 0.9997, 0.8365, 0.0147], ["C", 0.9982, 0.3344, 0.0126], ["Si", 0.1658, 0.6662, 0.0555], ["Si", 0.3333, 0.0001, 0.056], ["Si", 0.1669, 0.1672, 0.0559], ["Si", 0.3332, 0.5008, 0.0557], ["Si", 0.5001, 0.8335, 0.0554], ["Si", 0.5006, 0.3339, 0.0555], ["Si", 0.6665, 0.6669, 0.0555], ["Si", 0.8327, 0.0002, 0.0557], ["Si", 0.666, 0.1665, 0.0557], ["Si", 0.8325, 0.4997, 0.0554], ["Si", 1.0, 0.8339, 0.0562], ["Si", 0.9997, 0.3338, 0.0553], ["C", 0.1667, 0.5, 0.0696], ["C", 0.3333, 0.8333, 0.0696], ["C", 0.1667, 1.0, 0.0696], ["C", 0.3333, 0.3333, 0.0696], ["C", 0.5, 0.6667, 0.0696], ["C", 0.5, 0.1667, 0.0696], ["C", 0.6667, 0.5, 0.0696], ["C", 0.8333, 0.8333, 0.0696], ["C", 0.6667, 1.0, 0.0696], ["C", 0.8333, 0.3333, 0.0696], ["C", 0.0, 0.6667, 0.0696], ["C", 0.0, 0.1667, 0.0696], ["Si", 0.1667, 0.5, 0.1116], ["Si", 0.3333, 0.8333, 0.1116], ["Si", 0.1667, 1.0, 0.1116], ["Si", 0.3333, 0.3333, 0.1116], ["Si", 0.5, 0.6667, 0.1116], ["Si", 0.5, 0.1667, 0.1116], ["Si", 0.6667, 0.5, 0.1116], ["Si", 0.8333, 0.8333, 0.1116], ["Si", 0.6667, 1.0, 0.1116], ["Si", 0.8333, 0.3333, 0.1116], ["Si", 0.0, 0.6667, 0.1116], ["Si", 0.0, 0.1667, 0.1116], ["C", 0.1667, 0.6667, 0.1256], ["C", 0.3333, 0.0, 0.1256], ["C", 0.1667, 0.1667, 0.1256], ["C", 0.3333, 0.5, 0.1256], ["C", 0.5, 0.8333, 0.1256], ["C", 0.5, 0.3333, 0.1256], ["C", 0.6667, 0.6667, 0.1256], ["C", 0.8333, 0.0, 0.1256], ["C", 0.6667, 0.1667, 0.1256], ["C", 0.8333, 0.5, 0.1256], ["C", 0.0, 0.8333, 0.1256], ["C", 0.0, 0.3333, 0.1256], ["Si", 0.1667, 0.6667, 0.1674], ["Si", 0.3333, 0.0, 0.1674], ["Si", 0.1667, 0.1667, 0.1674], ["Si", 0.3333, 0.5, 0.1674], ["Si", 0.5, 0.8333, 0.1674], ["Si", 0.5, 0.3333, 0.1674], ["Si", 0.6667, 0.6667, 0.1674], ["Si", 0.8333, 0.0, 0.1674], ["Si", 0.6667, 0.1667, 0.1674], ["Si", 0.8333, 0.5, 0.1674], ["Si", 0.0, 0.8333, 0.1674], ["Si", 0.0, 0.3333, 0.1674], ["C", 1.0, 0.5, 0.1812], ["C", 0.1667, 0.8333, 0.1812], ["C", 0.0, 0.0, 0.1812], ["C", 0.1667, 0.3333, 0.1812], ["C", 0.3333, 0.6667, 0.1812], ["C", 0.3333, 0.1667, 0.1812], ["C", 0.5, 0.5, 0.1812], ["C", 0.6667, 0.8333, 0.1812], ["C", 0.5, 1.0, 0.1812], ["C", 0.6667, 0.3333, 0.1812], ["C", 0.8333, 0.6667, 0.1812], ["C", 0.8333, 0.1667, 0.1812], ["Si", 1.0, 0.5, 0.2232], ["Si", 0.1667, 0.8333, 0.2232], ["Si", 0.0, 0.0, 0.2232], ["Si", 0.1667, 0.3333, 0.2232], ["Si", 0.3333, 0.6667, 0.2232], ["Si", 0.3333, 0.1667, 0.2232], ["Si", 0.5, 0.5, 0.2232], ["Si", 0.6667, 0.8333, 0.2232], ["Si", 0.5, 1.0, 0.2232], ["Si", 0.6667, 0.3333, 0.2232], ["Si", 0.8333, 0.6667, 0.2232], ["Si", 0.8333, 0.1667, 0.2232], ["C", 0.1667, 0.6667, 0.2371], ["C", 0.3333, 0.0, 0.2371], ["C", 0.1667, 0.1667, 0.2371], ["C", 0.3333, 0.5, 0.2371], ["C", 0.5, 0.8333, 0.2371], ["C", 0.5, 0.3333, 0.2371], ["C", 0.6667, 0.6667, 0.2371], ["C", 0.8333, 0.0, 0.2371], ["C", 0.6667, 0.1667, 0.2371], ["C", 0.8333, 0.5, 0.2371], ["C", 0.0, 0.8333, 0.2371], ["C", 0.0, 0.3333, 0.2371], ["H", 0.1667, 0.6667, 0.2608], ["H", 0.3333, 0.0, 0.2608], ["H", 0.1667, 0.1667, 0.2608], ["H", 0.3333, 0.5, 0.2608], ["H", 0.5, 0.8333, 0.2608], ["H", 0.5, 0.3333, 0.2608], ["H", 0.6667, 0.6667, 0.2608], ["H", 0.8333, 0.0, 0.2608], ["H", 0.6667, 0.1667, 0.2608], ["H", 0.8333, 0.5, 0.2608], ["H", 0.0, 0.8333, 0.2608], ["H", 0.0, 0.3333, 0.2608], ["O", 0.1724, 0.9894, 0.6914], ["O", 0.5278, 0.6985, 0.6875], ["O", 0.9958, 0.3888, 0.8252], ["Ti", 0.3384, 0.0102, 0.6734], ["Ga", 0.7954, 0.5307, 0.8168], ["Ti", 0.8401, 0.3226, 0.9345], ["N", 0.7656, 0.2207, 0.7427], ["N", 0.923, 0.801, 0.7556], ["Ti", 0.4746, 0.8341, 0.6703], ["O", 0.9758, 0.4884, 0.6427], ["N", 0.1471, 0.169, 0.906], ["N", 0.0471, 0.5764, 0.7469], ["Ga", 0.0482, 0.7302, 0.7709], ["Ga", 0.5787, 0.3429, 0.8705], ["N", 0.631, 0.4235, 0.7966], ["O", 0.8034, 0.1147, 0.8601], ["O", 0.3295, 0.6304, 0.735], ["Ti", 0.7659, 0.6981, 0.8746], ["O", 0.2712, 0.6221, 0.8584], ["N", 0.3379, 0.1685, 0.9626], ["O", 0.4919, 0.9082, 0.8534], ["O", 0.5681, 0.17, 0.8583], ["O", 0.5107, 0.5046, 0.6438], ["N", 0.6837, 0.8449, 0.9608], ["Ti", 0.1549, 0.6751, 0.7093], ["O", 0.4098, 0.3172, 0.8497], ["O", 0.3796, 0.5726, 0.9072], ["Ga", 0.3166, 0.0512, 0.7646], ["Ga", 0.8709, 0.4188, 0.7345], ["Ga", 0.6656, 0.6753, 0.664], ["O", 0.6801, 0.3631, 0.6426], ["O", 0.9766, 0.9846, 0.6446], ["O", 0.9717, 0.1794, 0.6931], ["Ti", 0.8431, 0.8637, 0.9394], ["N", 0.324, 0.6737, 0.961], ["O", 0.8166, 0.1646, 0.9633], ["Ti", 0.828, 0.5024, 0.6685], ["Ti", 0.6285, 0.0537, 0.8781], ["Ga", 0.2867, 0.1853, 0.88], ["N", 0.9159, 0.0936, 0.7906], ["O", 0.6559, 0.3102, 0.9623], ["O", 0.8383, 0.6754, 0.6422], ["Ti", 0.1497, 0.5911, 0.8274], ["Ti", 0.0774, 0.8543, 0.8347], ["Ga", 0.9045, 0.1917, 0.7584], ["N", 0.8597, 0.7385, 0.9105], ["O", 0.2431, 0.8195, 0.8278], ["N", 0.3363, 0.8488, 0.6921], ["O", 0.3933, 0.1079, 0.8045], ["O", 0.1697, 0.0944, 0.7532], ["N", 0.3847, 0.3826, 0.7109], ["O", 0.5049, 0.1746, 0.6907], ["O", 0.2346, 0.8598, 0.758], ["Ti", 0.8077, 0.6914, 0.7259], ["Ti", 0.9508, 0.6414, 0.9316], ["O", 0.2435, 0.0127, 0.8594], ["O", 0.5252, 0.8793, 0.9066], ["Ti", 0.9431, 0.1984, 0.8279], ["O", 0.6735, 0.8399, 0.6425], ["O", 0.2487, 0.5851, 0.7976], ["O", 0.7322, 0.5154, 0.8578], ["O", 0.8306, 0.3581, 0.6915], ["Ti", 0.565, 0.4081, 0.7569], ["Ti", 0.3857, 0.9984, 0.8382], ["O", 0.3562, 0.6932, 0.6428], ["Ga", 0.1814, 0.5225, 0.7608], ["Ti", 0.4542, 0.5815, 0.7196], ["Ti", 0.0152, 0.34, 0.6691], ["Ga", 0.4774, 0.3434, 0.6768], ["O", 0.3587, 0.1871, 0.6461], ["O", 0.6598, 0.0007, 0.6889], ["O", 0.8326, 0.4668, 0.9142], ["O", 0.1043, 0.3291, 0.7502], ["Ti", 0.3414, 0.525, 0.9452], ["Ti", 0.9783, 0.1584, 0.8916], ["O", 0.3478, 0.9966, 0.9157], ["O", 0.97, 0.4904, 0.9621], ["O", 0.3759, 0.3715, 0.7764], ["O", 0.6681, 0.1565, 0.9156], ["Ga", 0.9942, 0.9836, 0.7746], ["O", 0.1549, 0.3521, 0.6437], ["N", 0.4847, 0.9944, 0.9618], ["O", 0.1805, 0.3366, 0.963], ["O", 0.4767, 0.2164, 0.7494], ["O", 0.1599, 0.8297, 0.9647], ["O", 0.4786, 0.9869, 0.6434], ["O", 0.6023, 0.7091, 0.8675], ["O", 0.8312, 0.8244, 0.6907], ["Ga", 0.6394, 0.9812, 0.9423], ["O", 0.128, 0.7061, 0.9148], ["O", 0.8537, 0.6934, 0.9645], ["N", 0.9911, 0.656, 0.8125], ["O", 0.7544, 0.4978, 0.7394], ["O", 0.4875, 0.5091, 0.9637], ["Ga", 0.6674, 0.1652, 0.7056], ["O", 0.0068, 0.0086, 0.964], ["Ti", 0.8393, 0.032, 0.67], ["Ti", 0.4442, 0.7174, 0.879], ["Ga", 0.1782, 0.1669, 0.9458], ["O", 0.0974, 0.9627, 0.8053], ["O", 0.6719, 0.5195, 0.686], ["Ga", 0.2511, 0.2827, 0.7422], ["O", 0.6173, 0.6288, 0.7419], ["O", 0.0694, 0.1903, 0.8521], ["O", 0.1256, 0.5141, 0.6917], ["O", 0.9674, 0.3032, 0.9108], ["O", 0.1646, 0.8643, 0.6434], ["O", 0.9029, 0.8193, 0.8501], ["O", 0.4684, 0.2766, 0.9038], ["Ga", 0.4365, 0.3063, 0.8096], ["Ti", 0.0151, 0.8503, 0.6726], ["N", 0.8549, 0.1735, 0.6444], ["Ti", 0.4773, 0.1592, 0.9384], ["Ti", 0.2926, 0.8334, 0.9373], ["N", 0.9786, 0.6778, 0.694], ["O", 0.8372, 0.9945, 0.9123]]}, "structure_after_r2scan": {"lattice_angstrom": [[9.228, 5.328, 0.0], [-9.228, 5.328, 0.0], [0.0, 0.0, 45.132]], "sites_fractional": [["Si", 0.9975, 0.4983, 0.6065], ["Si", 0.1668, 0.8367, 0.6073], ["Si", 0.9972, 0.9981, 0.6082], ["Si", 0.1661, 0.3363, 0.6076], ["Si", 0.337, 0.6685, 0.6074], ["Si", 0.338, 0.1701, 0.609], ["Si", 0.5007, 0.4987, 0.6074], ["Si", 0.6684, 0.8347, 0.6059], ["Si", 0.4976, 0.9974, 0.6072], ["Si", 0.6674, 0.3363, 0.6073], ["Si", 0.8354, 0.6676, 0.6056], ["Si", 0.8358, 0.1682, 0.607], ["C", 0.1673, 0.6678, 0.5947], ["C", 0.3338, 0.0021, 0.5937], ["C", 0.1673, 0.167, 0.5957], ["C", 0.3345, 0.5004, 0.5938], ["C", 0.5019, 0.8346, 0.5927], ["C", 0.5002, 0.3336, 0.5933], ["C", 0.667, 0.6667, 0.5932], ["C", 0.8343, 0.0008, 0.5929], ["C", 0.666, 0.1669, 0.5946], ["C", 0.8336, 0.5009, 0.5924], ["C", 0.0007, 0.8349, 0.593], ["C", 0.0007, 0.3347, 0.5925], ["Si", 0.1667, 0.6668, 0.5519], ["Si", 0.3334, 0.0007, 0.5517], ["Si", 0.1668, 0.1665, 0.5524], ["Si", 0.3335, 0.4999, 0.5518], ["Si", 0.5004, 0.8337, 0.5512], ["Si", 0.4996, 0.333, 0.5516], ["Si", 0.6664, 0.6664, 0.5513], ["Si", 0.8337, 0.0002, 0.5513], ["Si", 0.6663, 0.1665, 0.552], ["Si", 0.8332, 0.4999, 0.5511], ["Si", 0.0002, 0.8338, 0.5513], ["Si", 0.0001, 0.3335, 0.5512], ["C", 0.1667, 0.5, 0.5376], ["C", 0.3333, 0.8333, 0.5376], ["C", 0.1667, 1.0, 0.5376], ["C", 0.3333, 0.3333, 0.5376], ["C", 0.5, 0.6667, 0.5376], ["C", 0.5, 0.1667, 0.5376], ["C", 0.6667, 0.5, 0.5376], ["C", 0.8333, 0.8333, 0.5376], ["C", 0.6667, 1.0, 0.5376], ["C", 0.8333, 0.3333, 0.5376], ["C", 0.0, 0.6667, 0.5376], ["C", 0.0, 0.1667, 0.5376], ["Si", 0.1667, 0.5, 0.4956], ["Si", 0.3333, 0.8333, 0.4956], ["Si", 0.1667, 1.0, 0.4956], ["Si", 0.3333, 0.3333, 0.4956], ["Si", 0.5, 0.6667, 0.4956], ["Si", 0.5, 0.1667, 0.4956], ["Si", 0.6667, 0.5, 0.4956], ["Si", 0.8333, 0.8333, 0.4956], ["Si", 0.6667, 1.0, 0.4956], ["Si", 0.8333, 0.3333, 0.4956], ["Si", 0.0, 0.6667, 0.4956], ["Si", 0.0, 0.1667, 0.4956], ["C", 0.1667, 0.6667, 0.4816], ["C", 0.3333, 0.0, 0.4816], ["C", 0.1667, 0.1667, 0.4816], ["C", 0.3333, 0.5, 0.4816], ["C", 0.5, 0.8333, 0.4816], ["C", 0.5, 0.3333, 0.4816], ["C", 0.6667, 0.6667, 0.4816], ["C", 0.8333, 0.0, 0.4816], ["C", 0.6667, 0.1667, 0.4816], ["C", 0.8333, 0.5, 0.4816], ["C", 0.0, 0.8333, 0.4816], ["C", 0.0, 0.3333, 0.4816], ["Si", 0.1667, 0.6667, 0.4398], ["Si", 0.3333, 0.0, 0.4398], ["Si", 0.1667, 0.1667, 0.4398], ["Si", 0.3333, 0.5, 0.4398], ["Si", 0.5, 0.8333, 0.4398], ["Si", 0.5, 0.3333, 0.4398], ["Si", 0.6667, 0.6667, 0.4398], ["Si", 0.8333, 0.0, 0.4398], ["Si", 0.6667, 0.1667, 0.4398], ["Si", 0.8333, 0.5, 0.4398], ["Si", 0.0, 0.8333, 0.4398], ["Si", 0.0, 0.3333, 0.4398], ["C", 1.0, 0.5, 0.426], ["C", 0.1667, 0.8333, 0.426], ["C", 0.0, 0.0, 0.426], ["C", 0.1667, 0.3333, 0.426], ["C", 0.3333, 0.6667, 0.426], ["C", 0.3333, 0.1667, 0.426], ["C", 0.5, 0.5, 0.426], ["C", 0.6667, 0.8333, 0.426], ["C", 0.5, 1.0, 0.426], ["C", 0.6667, 0.3333, 0.426], ["C", 0.8333, 0.6667, 0.426], ["C", 0.8333, 0.1667, 0.426], ["Si", 1.0, 0.5, 0.384], ["Si", 0.1667, 0.8333, 0.384], ["Si", 0.0, 0.0, 0.384], ["Si", 0.1667, 0.3333, 0.384], ["Si", 0.3333, 0.6667, 0.384], ["Si", 0.3333, 0.1667, 0.384], ["Si", 0.5, 0.5, 0.384], ["Si", 0.6667, 0.8333, 0.384], ["Si", 0.5, 1.0, 0.384], ["Si", 0.6667, 0.3333, 0.384], ["Si", 0.8333, 0.6667, 0.384], ["Si", 0.8333, 0.1667, 0.384], ["C", 0.1667, 0.6667, 0.3701], ["C", 0.3333, 0.0, 0.3701], ["C", 0.1667, 0.1667, 0.3701], ["C", 0.3333, 0.5, 0.3701], ["C", 0.5, 0.8333, 0.3701], ["C", 0.5, 0.3333, 0.3701], ["C", 0.6667, 0.6667, 0.3701], ["C", 0.8333, 0.0, 0.3701], ["C", 0.6667, 0.1667, 0.3701], ["C", 0.8333, 0.5, 0.3701], ["C", 0.0, 0.8333, 0.3701], ["C", 0.0, 0.3333, 0.3701], ["H", 0.1667, 0.6667, 0.3464], ["H", 0.3333, 0.0, 0.3464], ["H", 0.1667, 0.1667, 0.3464], ["H", 0.3333, 0.5, 0.3464], ["H", 0.5, 0.8333, 0.3464], ["H", 0.5, 0.3333, 0.3464], ["H", 0.6667, 0.6667, 0.3464], ["H", 0.8333, 0.0, 0.3464], ["H", 0.6667, 0.1667, 0.3464], ["H", 0.8333, 0.5, 0.3464], ["H", 0.0, 0.8333, 0.3464], ["H", 0.0, 0.3333, 0.3464], ["Si", 0.9941, 0.4953, 0.9984], ["Si", 0.1659, 0.8337, 0.0017], ["Si", 0.9988, 0.9979, 0.001], ["Si", 0.1669, 0.3316, 0.0002], ["Si", 0.33, 0.6682, 0.9989], ["Si", 0.3351, 0.1659, 0.0008], ["Si", 0.4999, 0.5004, 0.9999], ["Si", 0.6672, 0.8314, 0.9988], ["Si", 0.4967, 0.9965, 0.9997], ["Si", 0.6626, 0.3272, 0.9992], ["Si", 0.8359, 0.6666, 0.0006], ["Si", 0.8313, 0.1648, 0.0004], ["C", 0.1619, 0.6634, 0.0133], ["C", 0.3332, 0.9992, 0.0148], ["C", 0.1661, 0.1654, 0.0138], ["C", 0.3317, 0.5003, 0.0134], ["C", 0.4997, 0.8312, 0.0132], ["C", 0.5006, 0.3341, 0.0138], ["C", 0.6678, 0.666, 0.0133], ["C", 0.8327, 0.9988, 0.0138], ["C", 0.6647, 0.1636, 0.0141], ["C", 0.8299, 0.4963, 0.0131], ["C", 0.9998, 0.8335, 0.0149], ["C", 0.0001, 0.3325, 0.013], ["Si", 0.1655, 0.6654, 0.0554], ["Si", 0.3337, 1.0, 0.0561], ["Si", 0.1665, 0.1664, 0.0559], ["Si", 0.3328, 0.5003, 0.0555], ["Si", 0.5001, 0.8329, 0.0553], ["Si", 0.5005, 0.3337, 0.0556], ["Si", 0.6667, 0.6666, 0.0555], ["Si", 0.8328, 0.9995, 0.0557], ["Si", 0.6659, 0.1658, 0.0556], ["Si", 0.8324, 0.499, 0.0554], ["Si", 0.9999, 0.8335, 0.0563], ["Si", 0.0003, 0.3336, 0.0554], ["C", 0.1667, 0.5, 0.0696], ["C", 0.3333, 0.8333, 0.0696], ["C", 0.1667, 1.0, 0.0696], ["C", 0.3333, 0.3333, 0.0696], ["C", 0.5, 0.6667, 0.0696], ["C", 0.5, 0.1667, 0.0696], ["C", 0.6667, 0.5, 0.0696], ["C", 0.8333, 0.8333, 0.0696], ["C", 0.6667, 1.0, 0.0696], ["C", 0.8333, 0.3333, 0.0696], ["C", 0.0, 0.6667, 0.0696], ["C", 0.0, 0.1667, 0.0696], ["Si", 0.1667, 0.5, 0.1116], ["Si", 0.3333, 0.8333, 0.1116], ["Si", 0.1667, 1.0, 0.1116], ["Si", 0.3333, 0.3333, 0.1116], ["Si", 0.5, 0.6667, 0.1116], ["Si", 0.5, 0.1667, 0.1116], ["Si", 0.6667, 0.5, 0.1116], ["Si", 0.8333, 0.8333, 0.1116], ["Si", 0.6667, 1.0, 0.1116], ["Si", 0.8333, 0.3333, 0.1116], ["Si", 0.0, 0.6667, 0.1116], ["Si", 0.0, 0.1667, 0.1116], ["C", 0.1667, 0.6667, 0.1256], ["C", 0.3333, 0.0, 0.1256], ["C", 0.1667, 0.1667, 0.1256], ["C", 0.3333, 0.5, 0.1256], ["C", 0.5, 0.8333, 0.1256], ["C", 0.5, 0.3333, 0.1256], ["C", 0.6667, 0.6667, 0.1256], ["C", 0.8333, 0.0, 0.1256], ["C", 0.6667, 0.1667, 0.1256], ["C", 0.8333, 0.5, 0.1256], ["C", 0.0, 0.8333, 0.1256], ["C", 0.0, 0.3333, 0.1256], ["Si", 0.1667, 0.6667, 0.1674], ["Si", 0.3333, 0.0, 0.1674], ["Si", 0.1667, 0.1667, 0.1674], ["Si", 0.3333, 0.5, 0.1674], ["Si", 0.5, 0.8333, 0.1674], ["Si", 0.5, 0.3333, 0.1674], ["Si", 0.6667, 0.6667, 0.1674], ["Si", 0.8333, 0.0, 0.1674], ["Si", 0.6667, 0.1667, 0.1674], ["Si", 0.8333, 0.5, 0.1674], ["Si", 0.0, 0.8333, 0.1674], ["Si", 0.0, 0.3333, 0.1674], ["C", 1.0, 0.5, 0.1812], ["C", 0.1667, 0.8333, 0.1812], ["C", 0.0, 0.0, 0.1812], ["C", 0.1667, 0.3333, 0.1812], ["C", 0.3333, 0.6667, 0.1812], ["C", 0.3333, 0.1667, 0.1812], ["C", 0.5, 0.5, 0.1812], ["C", 0.6667, 0.8333, 0.1812], ["C", 0.5, 1.0, 0.1812], ["C", 0.6667, 0.3333, 0.1812], ["C", 0.8333, 0.6667, 0.1812], ["C", 0.8333, 0.1667, 0.1812], ["Si", 1.0, 0.5, 0.2232], ["Si", 0.1667, 0.8333, 0.2232], ["Si", 0.0, 0.0, 0.2232], ["Si", 0.1667, 0.3333, 0.2232], ["Si", 0.3333, 0.6667, 0.2232], ["Si", 0.3333, 0.1667, 0.2232], ["Si", 0.5, 0.5, 0.2232], ["Si", 0.6667, 0.8333, 0.2232], ["Si", 0.5, 1.0, 0.2232], ["Si", 0.6667, 0.3333, 0.2232], ["Si", 0.8333, 0.6667, 0.2232], ["Si", 0.8333, 0.1667, 0.2232], ["C", 0.1667, 0.6667, 0.2371], ["C", 0.3333, 0.0, 0.2371], ["C", 0.1667, 0.1667, 0.2371], ["C", 0.3333, 0.5, 0.2371], ["C", 0.5, 0.8333, 0.2371], ["C", 0.5, 0.3333, 0.2371], ["C", 0.6667, 0.6667, 0.2371], ["C", 0.8333, 0.0, 0.2371], ["C", 0.6667, 0.1667, 0.2371], ["C", 0.8333, 0.5, 0.2371], ["C", 0.0, 0.8333, 0.2371], ["C", 0.0, 0.3333, 0.2371], ["H", 0.1667, 0.6667, 0.2608], ["H", 0.3333, 0.0, 0.2608], ["H", 0.1667, 0.1667, 0.2608], ["H", 0.3333, 0.5, 0.2608], ["H", 0.5, 0.8333, 0.2608], ["H", 0.5, 0.3333, 0.2608], ["H", 0.6667, 0.6667, 0.2608], ["H", 0.8333, 0.0, 0.2608], ["H", 0.6667, 0.1667, 0.2608], ["H", 0.8333, 0.5, 0.2608], ["H", 0.0, 0.8333, 0.2608], ["H", 0.0, 0.3333, 0.2608], ["O", 0.1719, 0.9784, 0.6915], ["O", 0.5305, 0.6865, 0.688], ["O", 0.9865, 0.3532, 0.8237], ["Ti", 0.3376, 0.9964, 0.6729], ["Ga", 0.795, 0.4943, 0.8162], ["Ti", 0.857, 0.2936, 0.9322], ["N", 0.7692, 0.1978, 0.7422], ["N", 0.9242, 0.7723, 0.7556], ["Ti", 0.4764, 0.8209, 0.6703], ["O", 0.9747, 0.4814, 0.6428], ["N", 0.156, 0.1366, 0.9051], ["N", 0.0498, 0.5503, 0.7468], ["Ga", 0.0473, 0.7001, 0.7706], ["Ga", 0.5773, 0.3115, 0.8684], ["N", 0.6287, 0.3849, 0.7967], ["O", 0.8015, 0.081, 0.8581], ["O", 0.3401, 0.6023, 0.7364], ["Ti", 0.7588, 0.6659, 0.8737], ["O", 0.262, 0.5911, 0.8578], ["N", 0.3387, 0.1659, 0.9628], ["O", 0.4934, 0.8742, 0.8516], ["O", 0.5672, 0.1361, 0.8576], ["O", 0.5141, 0.4992, 0.6438], ["N", 0.6834, 0.8387, 0.9603], ["Ti", 0.1546, 0.6693, 0.7098], ["O", 0.403, 0.2644, 0.8496], ["O", 0.3729, 0.5507, 0.9074], ["Ga", 0.3224, 0.0206, 0.7616], ["Ga", 0.8759, 0.3953, 0.7339], ["Ga", 0.6695, 0.6675, 0.6641], ["O", 0.6745, 0.3564, 0.6434], ["O", 0.9756, 0.977, 0.6448], ["O", 0.9733, 0.1719, 0.6927], ["Ti", 0.8374, 0.842, 0.9389], ["N", 0.3212, 0.669, 0.9603], ["O", 0.8296, 0.1661, 0.9642], ["Ti", 0.8324, 0.493, 0.6689], ["Ti", 0.6305, 0.0244, 0.8765], ["Ga", 0.2993, 0.119, 0.8854], ["N", 0.9161, 0.0636, 0.7887], ["O", 0.6479, 0.3019, 0.9629], ["O", 0.8393, 0.6692, 0.6426], ["Ti", 0.1445, 0.554, 0.8259], ["Ti", 0.0775, 0.8177, 0.834], ["Ga", 0.907, 0.1633, 0.7564], ["N", 0.8279, 0.6933, 0.9113], ["O", 0.2449, 0.7831, 0.8232], ["N", 0.3388, 0.8387, 0.6923], ["O", 0.3938, 0.0703, 0.8019], ["O", 0.1754, 0.0666, 0.7527], ["N", 0.3877, 0.3593, 0.7098], ["O", 0.5067, 0.1607, 0.6894], ["O", 0.2307, 0.8277, 0.7538], ["Ti", 0.8065, 0.6665, 0.7257], ["Ti", 0.9308, 0.6061, 0.9311], ["O", 0.2464, 0.9632, 0.8585], ["O", 0.5166, 0.8534, 0.905], ["Ti", 0.9392, 0.1647, 0.8261], ["O", 0.6743, 0.834, 0.6429], ["O", 0.2448, 0.5424, 0.7971], ["O", 0.7307, 0.4853, 0.8569], ["O", 0.831, 0.3451, 0.6914], ["Ti", 0.5695, 0.3784, 0.7568], ["Ti", 0.3864, 0.9568, 0.835], ["O", 0.3572, 0.6826, 0.6431], ["Ga", 0.1831, 0.4937, 0.7594], ["Ti", 0.4603, 0.5576, 0.7187], ["Ti", 0.0184, 0.3343, 0.6692], ["Ga", 0.4859, 0.3308, 0.6747], ["O", 0.359, 0.1762, 0.6457], ["O", 0.6603, 0.9884, 0.6887], ["O", 0.835, 0.4335, 0.9125], ["O", 0.1075, 0.3, 0.7492], ["Ti", 0.3405, 0.5179, 0.9457], ["Ti", 0.9927, 0.1283, 0.8891], ["O", 0.3392, 0.992, 0.9149], ["O", 0.9685, 0.4786, 0.9618], ["O", 0.3792, 0.3365, 0.7755], ["O", 0.6828, 0.1253, 0.915], ["Ga", 0.9987, 0.9559, 0.7739], ["O", 0.1576, 0.3486, 0.6438], ["N", 0.4824, 0.9886, 0.9613], ["O", 0.1802, 0.328, 0.9626], ["O", 0.4851, 0.187, 0.7476], ["O", 0.1671, 0.8359, 0.9654], ["O", 0.4772, 0.9747, 0.6436], ["O", 0.5937, 0.6754, 0.8662], ["O", 0.8323, 0.8098, 0.6917], ["Ga", 0.6171, 0.952, 0.9409], ["O", 0.1147, 0.6954, 0.916], ["O", 0.8577, 0.6851, 0.9645], ["N", 0.9902, 0.6216, 0.8121], ["O", 0.758, 0.4732, 0.7394], ["O", 0.4894, 0.5067, 0.9637], ["Ga", 0.6632, 0.1489, 0.706], ["O", 0.0032, 0.9979, 0.9636], ["Ti", 0.8399, 0.027, 0.6692], ["Ti", 0.4376, 0.6878, 0.8775], ["Ga", 0.1743, 0.1543, 0.9456], ["O", 0.0947, 0.9288, 0.8052], ["O", 0.6755, 0.5116, 0.6867], ["Ga", 0.2554, 0.255, 0.7411], ["O", 0.6174, 0.5979, 0.7426], ["O", 0.067, 0.1577, 0.85], ["O", 0.128, 0.5088, 0.6919], ["O", 0.9837, 0.2759, 0.9092], ["O", 0.1633, 0.8552, 0.6436], ["O", 0.9127, 0.7902, 0.8523], ["O", 0.4861, 0.2596, 0.9042], ["Ga", 0.4323, 0.2657, 0.8093], ["Ti", 0.0144, 0.8426, 0.673], ["N", 0.8562, 0.17, 0.6446], ["Ti", 0.4829, 0.1598, 0.9406], ["Ti", 0.2803, 0.8243, 0.9371], ["N", 0.979, 0.6649, 0.6941], ["O", 0.8494, 0.9622, 0.9088]]}, "definitions": "The barrier for holes is the channel's valence edge less the insulator's, and that for electrons is the insulator's conduction edge less the channel's. By our own rule, the glass's valence edge passes over one filled level for every 20 anions, which in oxides usually puts it 0.2 to 0.7 eV under the highest, and with nitrogen can put it further. Its conduction edge passes over up to as many empty levels that are spread over fewer than ten atoms.", "run_times": ["r²SCAN and HSE06 on the channel's crystal (8 atoms): 8 s on 16 vCPUs (Intel Xeon).", "melt, quench and vibrations of the glass with PET-MAD, 6 runs (113 atoms): 3,117 to 3,287 s each on 4 vCPUs (AMD EPYC).", "r²SCAN relaxation of the glass in the DFT code, 6 runs (113 atoms): 217 to 838 s each on 16 vCPUs (AMD EPYC, Intel Xeon).", "levels of the glass in the DFT code, once with HSE06 and twice with dielectric-dependent PBE0, 6 runs (113 atoms): 338 to 875 s each on 16 vCPUs (AMD EPYC, Intel Xeon).", "melt and quench of the insulator on the channel with PET-MAD, 10 runs (284 atoms): 947 to 1,923 s each on 16 vCPUs (AMD EPYC).", "r²SCAN relaxation of the stack in the DFT code, 10 runs (380 atoms): 244 to 618 s each on 16 vCPUs (Intel Xeon)."]}